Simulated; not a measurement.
{"formula": "Ag2NiO2", "space_group": "C2/m", "property": "orbital make-up of the electronic states", "method": {"name": "r²SCAN, with Löwdin's projections of the states", "program": "our DFT code", "known_error": "In our tests on 61 crystals, our DFT code and VASP agreed within 0.05 eV on a centre and 1 point on a share nine times in ten, but another choice of orbitals often changes a share by 10 to 60% of itself, and typically moves a centre by 0.1 eV, or by 0.3 for an early metal's d and 0.7 for a metal's p."}, "notes": ["Our DFT code projects the states on free atoms' orbitals, made orthogonal by Löwdin's method, and our own script averages over energy, so counts and shares are approximate.", "A shell's centre is the mean energy of the middle 80% of its filled states, over all its element's atoms, and its marks are the means around their 10% and 90% points. Its count includes its share of the bonds, so a formally empty shell has one too.", "What a shell has below the lowest energy that is counted, as in the 2s bands of N, O and F, is left out, so its count can be short.", "Energies are from the Fermi level, and states are counted down to −12 eV. A shell may have gaps between its marks, so its centre is a mean and needn't be a level. Weight in a distant band can pull a mark far out, and the centre too.", "Densities of states are of both spins, and are converged to about 5%, except beside narrow peaks and in dips. Those at the Fermi level are averaged over about 0.1 eV, so beside a steep edge they take in its tail.", "The rest of the states lies in shells that aren't named, such as most elements' outer s, or in no orbital, as between the atoms. Most metals' empty p shells aren't projected on, so their neighbours' counts and shares take in part of that weight.", "The remaining notes are on the crystal's structure and ground state.", "A real form can lie above another if it is made at high pressure or temperature. DFT can also misrank two forms, as r²SCAN puts rutile above anatase, and hcp Co above bcc.", "Without a U, r²SCAN can turn an insulating oxide or halide with moments into a metal.", "r²SCAN can give a metal moments that are too large, or that the real one lacks, and can choose the wrong order."], "caution": "The crystal's structure or ground state is in some doubt; see the notes after the results.", "values": {"filled_shells": {"Ag 4d": {"electrons_per_atom": 9.8, "centre_eV": -4.21, "lower_mark_eV": -5.8, "upper_mark_eV": -2.8}, "Ni 3d": {"electrons_per_atom": 8.1, "centre_eV": -2.89, "lower_mark_eV": -6.0, "upper_mark_eV": -1.3}, "O 2p": {"electrons_per_atom": 5.0, "centre_eV": -4.44, "lower_mark_eV": -6.8, "upper_mark_eV": -1.5}}, "states_at_the_fermi_level_per_eV_per_atom": 0.32, "mean_states_per_eV_per_atom_in_ranges_from_the_fermi_level": {"−1.5 to 0 eV": 0.35, "−0.3 to 0 eV": 0.27, "0 to 0.3 eV": 0.35, "0 to 1.5 eV": 0.27}, "shares_at_the_fermi_level_percent": {"O 2p": 43, "Ni 3d": 35, "Ag 4d": 6, "the rest": 16}, "states_at_the_fermi_level_per_eV_per_atom_of_its_element": {"Ag 4d": 0.048, "Ni 3d": 0.56, "O 2p": 0.34}}, "structure": {"cell": {"a": 4.991, "b": 2.917, "c": 8.213, "beta": 93.36}, "sites": [["Ag", "4i", 0.1886, 0, 0.6397], ["Ni", "2a", 0, 0, 0], ["O", "4i", 0.3316, 0, 0.1233]], "relaxed_in": "r²SCAN", "starting_structure": "a measured one from the Crystallography Open Database"}, "ground_state": {"method": "r²SCAN", "program": "our DFT code", "energy_above_hull_meV_per_atom": 34, "magnetic_order": "antiferromagnetic", "kind_of_order_is_decided_in_this_method": false}, "notes_on_the_results": {"notes": ["Within 1.5 eV of the Fermi level the density of states, per eV and atom and averaged over about 0.1 eV, is highest (1.04) at the lower end of that range. Within 1.5 eV of the Fermi level it is lowest (0.14) at +0.80 eV.", "The remaining notes are on the crystal's structure and ground state.", "The crystal's relaxation began in space group R-3m with 5 atoms in the primitive cell, and didn't keep that symmetry.", "Another structure of this formula, in space group C2/m too, with much the same sites but 5% larger in volume, lies 25 meV per atom below the crystal.", "The magnetic order is undecided, since the lowest states are too close to rank with confidence."]}, "run_times": {"this_property": ["Our DFT code, r²SCAN single point with density of states (10 atoms, 1,152 k-points, 7,406-point k-mesh for the density of states, spin-polarised): 2.2 min on 16 vCPUs (AMD EPYC)."]}}